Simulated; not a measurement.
{"formula": "La2RhZnIn", "space_group": "P2_1/m", "property": "Bader charges", "method": {"name": "r²SCAN, with Bader's analysis of the density", "program": "our DFT code", "known_error": "In our tests on over 100 crystals, our DFT code's and VASP's mean charges of an element differed by 0.01 e in the median, and by about 0.3 e at most, in perchlorates, where our DFT code's match a calculation with all the electrons."}, "notes": ["Sites are numbered by element in the order of the structure's list, and are given only where an element's atoms differ by 0.05 e or more.", "A Bader charge is not an oxidation state: in a salt it's usually smaller, and in an alloy it also counts how the atoms share the space.", "Our own script averages the atoms' charges, and gives any maximum of the density on a bond between two like atoms of a non-metal or metalloid to those atoms.", "Electrons between the atoms, as in an electride, count as an atom's unless the density has a maximum there."], "values": {"mean_charges_e": {"La": 1.32, "Rh": -1.28, "Zn": -0.35, "In": -1.01}, "charges_of_unlike_sites_e": {"La1": 1.37, "La2": 1.28}, "mean_basin_volumes_Å3": {"La": 24.8, "Rh": 24.8, "Zn": 19.6, "In": 34.0}}, "structure": {"cell": {"a": 7.254, "b": 4.582, "c": 8.061, "beta": 107.26}, "sites": [["La", "2e", 0.143, 0.25, 0.3427], ["La", "2e", 0.2723, 0.25, 0.946], ["Rh", "2e", 0.8818, 0.25, 0.9117], ["Zn", "2e", 0.5552, 0.25, 0.6785], ["In", "2e", 0.6603, 0.25, 0.3493]], "relaxed_in": "r²SCAN", "starting_structure": "a calculated one from the Alexandria database"}, "ground_state": {"method": "r²SCAN", "program": "our DFT code", "energy_above_hull_meV_per_atom": 51, "magnetic_order": "none"}, "run_times": {"this_property": ["Our DFT code, r²SCAN single point with Bader charges (10 atoms, 336 k-points): 29 s on 16 vCPUs (Intel Xeon)."]}}